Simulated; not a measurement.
{"formula": "CePtIn", "space_group": "P-62m", "property": "a calculation that gave no result", "of": {"calculation": "the vibrations' shifts with pressure"}, "method": {"name": "the vibrations' shifts with pressure, for the crystal as relaxed in r²SCAN", "program": "dft"}, "notes": ["The remaining notes are on the crystal's structure and ground state.", "r²SCAN leaves the 4f electron of trivalent Ce at the Fermi level, which can make an insulator a metal. A partly filled 4f shell has several states in r²SCAN, and a calculation can end in one that is up to 0.1 eV per atom above the lowest.", "r²SCAN can give a metal moments that are too large, or that the real one lacks, and can choose the wrong order."], "caution": "The crystal's structure or ground state is in some doubt; see the notes after the results.", "structure": {"cell": {"a": 7.715, "c": 4.045}, "sites": [["Ce", "3f", 0.4131, 0, 0], ["Pt", "1a", 0, 0, 0], ["Pt", "2d", "1/3", "2/3", 0.5], ["In", "3g", 0.7497, 0, 0.5]], "relaxed_in": "r²SCAN", "starting_structure": "a calculated one from the Materials Project"}, "ground_state": {"method": "r²SCAN", "program": "dft", "energy_above_hull_meV_per_atom": 0, "magnetic_order": "ferromagnetic", "kind_of_order_is_decided_in_this_method": false}, "notes_on_the_results": {"notes": ["The force constants of the relaxed, squeezed and stretched cells couldn't all be had. The electrons, or their response, did not reach self-consistency.", "The remaining notes are on the crystal's structure and ground state.", "Learned potentials relaxed some other structures of this formula and put them higher, and DFT didn't calculate them, so one may still be lower.", "The magnetic order is undecided, since the lowest states are too close to rank with confidence."]}, "run_times": {"this_calculation": ["r²SCAN relaxation in a fixed cell, 7 runs (9 atoms, 588 k-points, spin-polarised): from 2.0 min (2 steps) to 3.4 min (3 steps) on 16 vCPUs (AMD EPYC), summing to 19 min.", "r²SCAN finite-difference Γ-point phonons with their ground state, with its SCF unconverged, 2 runs (9 atoms, 588 k-points, spin-polarised): 17 to 32 min each on 16 vCPUs (AMD EPYC).", "Together these used 18 vCPU-hours."]}}